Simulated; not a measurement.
{"formula": "La5Si2Te2", "space_group": "Cmce", "property": "electric field gradients and quadrupole couplings", "method": {"name": "r²SCAN+rVV10", "program": "dft", "known_error": "In our tests on 74 crystals, none a known magnet or with a U, 83 quadrupole couplings lay typically 10% from the measured ones, but small ones can be far off, and in four salts with nearly degenerate d orbitals Fe's Mössbauer splittings were mostly 1.6 to 3 times too large."}, "notes": ["The gradients are for atoms at rest. Vzz is the tensor's principal value of largest size. A coupling is the size of eQVzz/h, for the isotope's tabulated quadrupole moment Q (Stone, IAEA, INDC(NDS)-0833, 2021). A site's number counts its element's sites in the structure's order.", "Spin–orbit coupling is left out, which can move the gradients at and beside Te. In our tests it moved some heavy elements' by next to nothing, and Bi's in Bi₂Se₃ by over half.", "The gradients are those of the magnetic state, whose order, uneven filling of the orbitals or slight distortion can give a site a gradient or an asymmetry that the structure's symmetry forbids. Where it makes a site's atoms differ, the largest is given. An NQR line leaves out the hyperfine field of that order, which would split it.", "The remaining notes are on the crystal's structure and ground state.", "r²SCAN+rVV10 can give a metal moments that are too large, or that the real one lacks, and can choose the wrong order."], "caution": "Some of these results are doubtful; see the notes after them.", "structure": {"cell": {"a": 15.992, "b": 8.207, "c": 8.197}, "sites": [["La", "4a", 0, 0, 0], ["La", "16g", 0.1267, 0.1768, 0.324], ["Si", "8f", 0, 0.1095, 0.6105], ["Te", "8d", 0.2093, 0, 0]], "relaxed_in": "r²SCAN+rVV10", "starting_structure": "a calculated one from the Alexandria database"}, "values": {"sites": {"La1": {"Vzz_1e21_V_per_m2": 9.1, "asymmetry": 0.21, "Vzz_axis": "along a (towards a neighbouring Te)", "isotope": "139La", "quadrupole_coupling_size_MHz": 45.3, "highest_NQR_line_MHz": 9.67}, "La2": {"Vzz_1e21_V_per_m2": -1.9, "asymmetry": 0.7, "Vzz_axis": "at 62° to its shortest bond (to Si)", "isotope": "139La", "quadrupole_coupling_size_MHz": 9.47, "highest_NQR_line_MHz": 1.92}, "Si": {"Vzz_1e21_V_per_m2": 3.02, "asymmetry": 0.05}, "Te": {"Vzz_1e21_V_per_m2": 1.41, "asymmetry": 0.29}}}, "ground_state": {"method": "r²SCAN+rVV10", "program": "dft", "energy_above_hull_meV_per_atom": 29, "magnetic_order": "antiferromagnetic"}, "notes_on_the_results": {"notes": ["At Si and Te, a coarser mesh of k-points may change the gradient by up to a quarter, or by 0.04 × 10²¹ V/m² where it is small."]}, "run_times": {"this_property": ["r²SCAN+rVV10 single point with electric field gradients, 2 runs (36 atoms, spin-polarised): 4.6 min (48 k-points) and 6.7 min (100 k-points) on 16 vCPUs (Intel Xeon)."]}}